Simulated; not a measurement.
{"step": "Ni(CH2CHCH2)(Cp)* → Ni(cyclo[CCHCHCHCH])(CH2CHCH2)* + H*", "covered_by": "Ni*, 21 in the cell, or 22.4 a nm²", "abbreviations": {"Cp": "cyclopentadienyl, C5H5"}, "face": "NiAl(110)", "about": "Part of a network of reactions for the thermal atomic layer deposition of NiAl on itself. The slab was cut from the crystal at rev-vdW-DF2's lattice (a = 2.881 Å), and is 6.2 Å thick, with its lowest 50% of atoms held and Al and Ni outermost. In rev-vdW-DF2 it had the lowest surface energy of 8 endings of 5 low-index faces that aren't polar, each in its smallest cell, at chemical potentials midway between those of the film's equilibria with its two neighbouring solids. In rev-vdW-DF2's tests of this slab with Cl, CO and an adatom, a finer k-mesh than the energies' moved an energy of adsorption by up to 0.02 eV (1.2%), a wider cell (where the site was the same) by 0.01 eV (1.1%), and more held layers by 0.04 eV (2.9%), where the percentages are of those energies' mean size.", "method": "Plane-wave PAW DFT in our DFT code. rev-vdW-DF2 made the structures and vibrations, from starts that learned potentials proposed, and r²SCAN+rVV10, optB88-vdW and RPBE are single points on those structures. optB88-vdW is close kin to rev-vdW-DF2, so their agreement shows little. RPBE has no dispersion, so it binds large fragments too weakly, to the slab and to each other. A star marks what is adsorbed. Energies are electronic, with no zero-point energy unless they say so. PET-MAD ran with D3 dispersion. The slab is Al32Ni32, with its lowest 32 atoms held, in a cell of 0.94 nm² by 25 Å, with a dipole correction. Its k-mesh is 2×2 shifted for structures and 3×3 for energies, which are extrapolated from a Gaussian smearing of 0.2 eV. Each energy had a search for lower electronic states. rev-vdW-DF2's also tested for a magnet, and the other methods have spin only where it found one. But r²SCAN+rVV10, which favours magnets, was tried with spin on this layer in any case. In a bond or a structure the slab's atoms are marked (s) and the layer's (l), and z is from the slab's highest atom under the layer alone. Atoms count as bonded within 1.22 times the sum of their covalent radii plus 0.1 Å, and hollows of different stacking aren't told apart. Wavenumbers are with the slab held still, so by the reduced mass the stretch of a bond to one of its atoms is too low, by up to about half where that atom is much the lighter. The layer is held still too, so the stretch of a heavy atom's bond to one of its light atoms can be several times too low. The layer serves as the surface. Its atoms stay near their places in the lowest arrangement found in which all touch the slab, and none of the slab's moves by over about 1.8 Å. Each energy is taken against that layer alone. Whatever the equation names is added to the whole layer. Whether such a layer would form, or last at a process's temperature, isn't tested here. Each reactant and product is at its lowest found, in a cell of its own with the whole layer. But Ni(CH2CHCH2)(Cp)* was sought by landing the free molecule, so a lower form may lie behind a barrier. A path may pass through such a form, and the values still count from the given one.", "the_layer_alone_in_rev-vdW-DF2": {"copies_by_their_bonds": {"Ni to 1 Al and 1 Ni": 8, "Ni to 2 Al and 1 Ni": 6, "Ni to 1 Al": 4, "Ni to 2 Al and 2 Ni": 2, "Ni to 1 Ni": 1}, "contacts_of_bonding_length_between_copies": {"Ni–Ni": 63}}, "search": "The learned potential PET-MAD began 18 scans and 40 guesses with the bonds half made, and refined the lowest. DFT tried 1 of its lowest paths, and a lower one may exist. Moves between sites are taken to be faster than the step.", "known_errors": ["Against 15 barriers of small molecules on Ru, Rh, Ir and NiAl, derived from measurements (three are those of functionals that match molecular beams, one of them RPBE), the mean absolute error was 0.41 eV (46% of the mean size) in rev-vdW-DF2, 0.50 (55%) in r²SCAN+rVV10, 0.35 (39%) in optB88-vdW and 0.16 (18%) in RPBE. On average rev-vdW-DF2 put the 7 from the gas 0.56 eV (77%) too low, the 5 splittings on the surface 0.29 eV (31%) too low and the 3 recombinations 0.28 eV (22%) too high. In rev-vdW-DF2, 29 differences between them of over 0.2 eV (0.87 on average) were 58% off, and 86% had the right sign. So rev-vdW-DF2 missed our pass mark (0.2 eV and 25%, with differences under 50% off and 85% right in sign). RPBE met it. Trends between faces are barely tested. No measured case had a halogen, a precursor or a large ligand, or was on Mo or a silicide.", "In all 26 whole reactions that were checked against tabulated enthalpies (of metal halides, carbonyls and RuO₄), all four methods put the way from the gaseous precursor to the film too far uphill, by a mean 1.6 to 1.9 eV a molecule (47% to 57% of the mean size). Their spread doesn't show this error, and how it's shared among the steps is unknown.", "That check is of clean faces. Among spectators only two values were checked, water's binding among O on Ru and CO's barrier to burning among O on Rh (with 0.44 of a layer, against the measured 0.5), and the mean absolute error was 0.18 eV (20% of the mean size) in rev-vdW-DF2, 0.33 (37%) in r²SCAN+rVV10, 0.18 (21%) in optB88-vdW and 0.27 (30%) in RPBE. These are too few for a pass.", "A lower arrangement may exist. A fragment that is no step's reactant has seldom had such a start.", "Of 161 random states and tops on covered faces, a search twice as long from another seed found one lower by over 0.1 eV for 29 (18%), by 1.12 eV at most, and only a higher one for 25. It found one for 1 of the 2 that had none.", "In 14 random cases with no spin in the narrower cells, VASP's r²SCAN+rVV10 gave the saddles' heights over their two ends within 0.008 eV of this program's on average (1.0% of their mean size), and 0.04 eV at worst."], "outcome": "On the lowest proposed path DFT couldn't converge this step's saddle, so the barrier is only an estimate, which may be too high or too low. The top is no stationary point: DFT relaxed it with its reacting coordinates held where PET-MAD's path was highest, and with springs on any other bond within the adsorbate that was about to part. ", "top_above_the_reactants_eV": {"clean": {"rev-vdW-DF2": 0.79, "r²SCAN+rVV10": 0.69, "optB88-vdW": 0.89, "RPBE": 1.32}}, "top_above_the_free_molecule_eV": {"clean": {"rev-vdW-DF2": 0.19, "r²SCAN+rVV10": 0.02, "optB88-vdW": 0.2, "RPBE": 1.5}}, "in_rev-vdW-DF2": {"apart": {"Ni(CH2CHCH2)(Cp)*": "Ni to 7 Ni; C to 1 Ni (×7)", "H*": "H to 3 Ni"}, "at_the_top": {"bonds_to_the_slab_Å": {"Ni1–Ni(l)": [2.37, 2.42, 2.46, 2.58], "C2–Ni(l)": [1.97], "C5–Ni(l)": [1.97], "C7–Ni(l)": [2.09, 2.16], "C12–Ni(l)": [1.86, 2.03], "H13–Ni(l)": [1.49], "C14–Ni(l)": [2.09, 2.31], "C16–Ni(l)": [2.1]}, "own_bonds_Å": {"Ni1–C2": 2.2, "Ni1–H3": 1.77, "C2–C5": 1.46, "C5–C7": 1.45, "Ni1–C10": 2.09, "C10–C12": 1.48, "C12–C14": 1.48, "C14–C16": 1.44, "Ni1–C18": 2.09, "C10–C18": 1.44, "C16–C18": 1.45}, "bader_charge_e": -0.7, "bader_charges_e": {"Ni1": 0.3, "C2": -0.21, "C5": -0.09, "C7": -0.21, "C10": -0.13, "C12": -0.25, "C14": -0.17, "C16": -0.11, "C18": -0.11}, "work_function_eV": {"the_layer_alone": 5.3, "with_it": 4.03}, "wavenumbers_cm-1": "649i 54 104 113 137 155 160 176 208 217 254 318 334 342 380 399 401 452 551 575 619 691 705 717 751 760 814 818 827 879 905 939 945 986 1010 1038 1081 1091 1122 1154 1209 1253 1316 1326 1342 1363 1385 1839 2567 2858 2967 3018 3035 3063 3068 3085 3090", "moment_of_the_cell_μB": {"the_layer_alone": 1.29, "with_it": 0}}}, "notes": ["Ni(CH2CHCH2)(Cp)* is bound differently on the clean face (no bond to the slab), so the two faces' values are of unlike states.", "The two faces' tops are bound in unlike ways, so their difference includes a change of path."], "doubts": ["Some of these results are doubtful; see the notes after them."], "notes_on_the_results": {"doubts": ["Ni(CH2CHCH2)(Cp)* moves an atom of the slab or the layer by 1.53 Å, so it doesn't simply lie on the face as that was cut.", "Ni(CH2CHCH2)(Cp)* has a moment in r²SCAN+rVV10 that differs from rev-vdW-DF2's by over 2 μB, so that energy may include the slab's own magnetism.", "Ni(CH2CHCH2)(Cp)* has a ring that lies on the surface, and holds its Ni by only one carbon, so it's well on the way to splitting.", "In rev-vdW-DF2 1 of 6 starts of Ni(CH2CHCH2)(Cp)* didn't stay as they were. The lowest of those became Ni(Cp)* + CH2CHCH2*, 0.32 eV below the given state, which may be short-lived.", "H* has a moment in r²SCAN+rVV10 that differs from rev-vdW-DF2's by over 2 μB, so that energy may include the slab's own magnetism.", "The top has a moment in r²SCAN+rVV10 that differs from rev-vdW-DF2's by over 2 μB, so that energy may include the slab's own magnetism.", "The layer alone has a moment in r²SCAN+rVV10 and RPBE that differs from rev-vdW-DF2's by over 2 μB, so that energy may include the slab's own magnetism.", "The layer alone had the program's warning on its electronic state: unconfirmed state."]}, "run_times": ["a search for a fragment's layers with the learned potential PET-MAD (86 atoms): 1,406 s on 16 vCPUs (AMD EPYC).", "anneals by molecular dynamics, and relaxations with a learned potential, and not DFT (85 atoms): 86 s on one shared H100.", "relaxations with a learned potential, and not DFT (85 atoms): 1 s on one shared H100.", "rev-vdW-DF2 relaxation of a slab in our DFT code, 5 runs (85 atoms): 142 to 207 s each on 16 vCPUs (AMD EPYC).", "rev-vdW-DF2 single point on a slab in our DFT code, with a search for lower electronic states, 4 runs (85 to 104 atoms): 182 to 732 s each on 16 vCPUs (AMD EPYC, Intel Xeon).", "a search for a fragment's poses with the learned potential PET-MAD (104 atoms): 1,087 s on 16 vCPUs (AMD EPYC).", "a search for a step's saddles with the learned potential PET-MAD (104 atoms): 2,333 s on 16 vCPUs (AMD EPYC).", "rev-vdW-DF2 search for a saddle and its ends in our DFT code, with the learned potential PET-MAD choosing the steps (104 atoms): 2,465 s on 16 vCPUs (AMD EPYC).", "r²SCAN+rVV10 single point on a slab in our DFT code, with a search for lower electronic states, 2 runs (85 to 104 atoms): 147 to 1,963 s each on 16 vCPUs (AMD EPYC, Intel Xeon).", "optB88-vdW single point on a slab in our DFT code, with a search for lower electronic states, 2 runs (85 to 104 atoms): 49 to 643 s each on 16 vCPUs (AMD EPYC).", "RPBE single point on a slab in our DFT code, with a search for lower electronic states, 2 runs (85 to 104 atoms): 58 to 316 s each on 16 vCPUs (AMD EPYC, Intel Xeon).", "r²SCAN+rVV10 single point on a slab in our DFT code, with a search for lower electronic states (104 atoms): 494 s on 32 vCPUs (AMD EPYC).", "rev-vdW-DF2 force constants of an adsorbate by finite differences in our DFT code, 4 runs (104 atoms): 383 to 762 s each on 16 vCPUs (AMD EPYC, Intel Xeon)."]}